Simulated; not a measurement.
{"formula": "PtTe5", "space_group": "C2/m", "property": "relaxed structure and formation energy", "method": {"name": "r²SCAN+rVV10", "program": "our DFT code", "known_error": "On compounds with a large volume per atom in our tests, it missed measured formation enthalpies by 0.06 eV per atom and volumes by 1.7% on average. Its competing phases and elements may have used any of our builds. Put on one zero, their energies agreed within 0.13 meV per atom in nine of ten, but about one magnetic run in fifty ended in another state."}, "notes": ["A learned potential took the relaxation's first steps, and DFT finished it. No distortion of lower symmetry was looked for, except any that an order of spins or orbitals brings, so the crystal may be unstable against one.", "The values with spin–orbit coupling rest on a further run, with no atom moved. All the others leave it out. In our tests on six compounds, our DFT code and VASP differed by 0.01 eV per atom on average in the coupling's effect on the formation energy.", "The hull is built from a list of measured and predicted phases of these elements, in the same method. Most of those were relaxed by a learned potential and then loosely by DFT, which in a few left the potential's cell as it was.", "In our tests the cohesive energies of 22 transition metals missed by 0.4 eV per atom on average, and a compound carries its elements' errors in proportion.", "The states at the Fermi level are averaged over about 0.1 eV.", "A label such as Te1 counts that element's sites, in the structure's order.", "The formation energy is relative to fcc Pt and trigonal Te."], "caution": "Some of these results are doubtful; see the notes after them.", "structure": {"cell": {"a": 12.683, "b": 4.068, "c": 7.829, "beta": 121.25}, "sites": [["Pt", "2a", 0, 0, 0], ["Te", "2d", 0, 0.5, 0.5], ["Te", "4i", 0.1614, 0, 0.8579], ["Te", "4i", 0.374, 0, 0.7456]], "relaxed_in": "r²SCAN+rVV10", "before_relaxation": {"source": "a calculated one from the Alexandria database", "space_group": "C2/m", "cell": {"a": 12.835, "b": 4.124, "c": 7.878, "beta": 121.08}, "sites": [["Pt", "2a", 0, 0, 0], ["Te", "2d", 0, 0.5, 0.5], ["Te", "4i", 0.162, 0, 0.8577], ["Te", "4i", 0.3761, 0, 0.7494]]}}, "values": {"formation_energy_eV_per_atom": -0.147, "energy_above_hull_meV_per_atom": 66, "cohesive_energy_eV_per_atom": 3.25, "band_gap_eV": 0.0, "states_at_fermi_level_per_eV_per_atom": 0.31, "unenhanced_sommerfeld_coefficient_mJ_per_K2_per_mol_of_atoms": 0.74, "density_g_per_cm3": 8.01, "volume_Å3_per_atom": 28.77, "magnetic_order": "none", "formation_energy_with_spin_orbit_eV_per_atom": -0.13, "band_gap_with_spin_orbit_eV": 0.0, "states_at_fermi_level_with_spin_orbit_per_eV_per_atom": 0.34, "dimensions_of_bonding": 3, "is_polar": false, "nearest_neighbours_Å": {"Pt–Te": 2.71, "Te–Te": 2.99}, "neighbours": {"Pt": "6 Te (4 at 2.71 and 2 at 2.79 Å) [PtTe₆ octahedron, angles 83 to 97°]", "Te1": "6 Te (2 at 3.07 and 4 at 3.20 Å)", "Te2": "1 Pt at 2.79 Å and 5 Te (2 at 2.99, 2 at 3.20 and 1 at 3.24 Å)", "Te3": "2 Pt at 2.71 Å (97° apart) and 2 Te at 3.07 and 3.24 Å"}, "lowest_mixture_of_other_formulas": [{"formula": "PtTe2", "space_group": "P-3m1", "share_of_atoms": 0.5, "formation_energy_eV_per_atom": -0.427, "structure_is_from": "the Materials Project"}, {"formula": "Te", "share_of_atoms": 0.5}], "energy_above_that_mixture_meV_per_atom": 66}, "notes_on_the_results": {"notes": ["In a separate calculation of its elastic constants at 0 K, a strain lowered the structure's energy, so it came out mechanically unstable. These values are for it undistorted.", "Through its 6 Te, Pt shares edges with 2 Pt.", "Another structure of this formula, one from Alexandria in space group P2/m, lies 28 meV per atom below the crystal. That structure has a formation energy of −0.175 eV per atom and 29.1 Å³ per atom, and is listed with 6 atoms in its primitive cell. On its own mesh of k-points, that structure's gap is zero in r²SCAN+rVV10.", "No lower state came from starting with parallel or opposed spins."]}, "run_times": {"relaxation_and_ground_state": ["The learned potential PET-MAD, first guess at the structure, which DFT may not use (6 atoms): 13 s on 4 vCPUs (AMD EPYC).", "Our DFT code, r²SCAN+rVV10 single point, 4 runs (6 atoms): from 10 s (200 k-points, light settings) to 11 s (240 k-points, light settings) on 4 vCPUs (AMD EPYC), summing to 43 s.", "Our DFT code, r²SCAN+rVV10 single point, 8 runs: from 8 s (6 atoms, 200 k-points, spin-polarised, light settings) to 15 s (12 atoms, 120 k-points, spin-polarised, light settings) on 16 vCPUs (AMD EPYC), summing to 90 s.", "Our DFT code, r²SCAN+rVV10 relaxation, 2 runs (6 atoms): 13 s (225 k-points, 7 steps) and 23 s (540 k-points, 5 steps) on 16 vCPUs (AMD EPYC).", "Our DFT code, r²SCAN+rVV10 single point with band energies (6 atoms, 288 k-points, bands at 386 k-points): 12 s on 16 vCPUs (AMD EPYC).", "Our DFT code, r²SCAN+rVV10 single point with density of states (6 atoms, 108 k-points, 864-point k-mesh for the density of states): 8 s on 16 vCPUs (AMD EPYC).", "Our DFT code, r²SCAN+rVV10+SOC single point with density of states (6 atoms, 108 k-points, 864-point k-mesh for the density of states): 30 s on 16 vCPUs (AMD EPYC).", "Together these used 51 vCPU-minutes."]}}